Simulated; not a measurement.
{"formula": "SbS2", "space_group": "C2/m", "property": "infrared spectrum", "method": {"name": "r²SCAN+rVV10, from the harmonic vibrations at Γ and the Born charges, with the response to a field in r²SCAN", "program": "dft", "known_error": "In our tests of r²SCAN on 200 measured infrared and Raman lines of 41 crystals, half of the frequencies were within 1.6% and nine in ten within 7%, soft ones worst, but no intensity was compared with a measurement."}, "notes": ["By symmetry, the optical modes are 6Ag + 3Bg, seen in Raman spectra alone; and 2Au + 4Bu, seen in infrared spectra alone.", "The lines are at their harmonic, transverse frequencies. Stability away from Γ wasn't calculated. Intensities are areas, averaged over directions and for a mole of the formula as it's written. A relative one has the largest as 100, and is null where symmetry forbids the line. Brackets give the direction of the field that is absorbed. Only the main shares of the kinetic energy are given. A line with no motion named may still stretch bonds.", "The values leave out spin–orbit coupling.", "The remaining notes are on the crystal's structure and ground state.", "Without spin–orbit coupling, a narrow gap in r²SCAN+rVV10 of a compound of Sb, Te, Hg or Tl can be too wide as well as too narrow."], "structure": {"cell": {"a": 13.69, "b": 3.926, "c": 5.507, "beta": 109.3}, "sites": [["Sb", "4i", 0.1413, 0, 0.2554], ["S", "4i", 0.2185, 0, 0.7258], ["S", "4i", 0.4944, 0, 0.6824]], "relaxed_in": "r²SCAN+rVV10", "starting_structure": "a calculated one from the Alexandria database"}, "values": {"infrared_active_lines": 6, "strongest_line_cm-1": 45, "its_intensity_km_per_mol": 941, "total_intensity_km_per_mol": 1718, "highest_polar_longitudinal_frequency_cm-1": 343, "lines": [{"frequency_cm-1": 45, "symmetry": "Au (∥ b)", "relative_intensity": 100, "raman_active": false, "kinetic_energy": "S 66%, Sb 34%", "motion": "stretches Sb–S"}, {"frequency_cm-1": 46, "symmetry": "Bg", "relative_intensity": null, "raman_active": true, "kinetic_energy": "Sb 97%"}, {"frequency_cm-1": 93, "symmetry": "Ag", "relative_intensity": null, "raman_active": true, "kinetic_energy": "Sb 94%"}, {"frequency_cm-1": 116, "symmetry": "Bu (⊥ b)", "relative_intensity": 14, "raman_active": false, "kinetic_energy": "S 81%, Sb 19%", "motion": "shifts S₂ groups"}, {"frequency_cm-1": 141, "symmetry": "Ag", "relative_intensity": null, "raman_active": true, "kinetic_energy": "Sb 79%, S 21%"}, {"frequency_cm-1": 185, "symmetry": "Bg", "relative_intensity": null, "raman_active": true, "kinetic_energy": "S 97%", "motion": "turns S₂ groups"}, {"frequency_cm-1": 194, "symmetry": "Au (∥ b)", "relative_intensity": 4, "raman_active": false, "kinetic_energy": "S 100%", "motion": "stretches Sb–S"}, {"frequency_cm-1": 194, "symmetry": "Bu (⊥ b)", "relative_intensity": 30, "raman_active": false, "kinetic_energy": "S 79%, Sb 21%", "motion": "shifts S₂ groups"}, {"frequency_cm-1": 206, "symmetry": "Bg", "relative_intensity": null, "raman_active": true, "kinetic_energy": "S 100%", "motion": "stretches Sb–S"}, {"frequency_cm-1": 220, "symmetry": "Ag", "relative_intensity": null, "raman_active": true, "kinetic_energy": "S 98%", "motion": "turns S₂ groups"}, {"frequency_cm-1": 241, "symmetry": "Ag", "relative_intensity": null, "raman_active": true, "kinetic_energy": "S 84%, Sb 16%", "motion": "stretches Sb–S"}, {"frequency_cm-1": 243, "symmetry": "Bu (⊥ b)", "relative_intensity": 12, "raman_active": false, "kinetic_energy": "S 93%", "motion": "stretches Sb–S"}, {"frequency_cm-1": 314, "symmetry": "Bu (⊥ b)", "relative_intensity": 23, "raman_active": false, "kinetic_energy": "S 79%, Sb 21%", "motion": "stretches Sb–S"}, {"frequency_cm-1": 337, "symmetry": "Ag", "relative_intensity": null, "raman_active": true, "kinetic_energy": "S 92%", "motion": "stretches Sb–S"}, {"frequency_cm-1": 479, "symmetry": "Ag", "relative_intensity": null, "raman_active": true, "kinetic_energy": "S 100%", "motion": "stretches S–S"}]}, "ground_state": {"method": "r²SCAN+rVV10", "program": "dft", "energy_above_hull_meV_per_atom": 27, "magnetic_order": "none"}, "notes_on_the_results": {"notes": ["The Born charges, as means over directions and each element's atoms, are 4.62 for Sb and −2.31 for S.", "The remaining notes are on the crystal's structure and ground state.", "Another structure of this formula, one built by analogy with a form of BiS₂, in space group C2/m too but with its atoms arranged differently, lies 20 meV per atom below the crystal."]}, "run_times": {"this_property": ["r²SCAN+rVV10 finite-difference Γ-point phonons with their ground state, 2 runs (6 atoms): 23 s (200 k-points) and 63 s (648 k-points) on 16 vCPUs (AMD EPYC).", "r²SCAN DFPT permittivity and Born charges with their ground state (6 atoms, 200 k-points, 968-point k-mesh for the density and further k-points of its own for the field's response): 39 s on 16 vCPUs (AMD EPYC).", "Together these used 33 vCPU-minutes."]}}